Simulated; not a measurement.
{"formula": "CaTiO3", "space_group": "R-3c", "property": "refractive index and optical absorption", "method": {"name": "r²SCAN by independent particles, moved to HSE06's gap, without excitons, local fields, phonons or spin–orbit coupling", "program": "dft", "known_error": "In our tests on 54 crystals with direct gaps over 1.2 eV, it missed the refractive index measured below the gap by 3% on average, while Abbe numbers were about a quarter too high, and absorption near the edge was often only half the measured."}, "notes": ["The onsets share the error of HSE06's gap. In our tests on 25 oxides of early transition metals to which it gave 2 to 4 eV, HSE06 missed the measured gap, mostly an edge of absorption, by 0.4 eV on average, and was usually too wide.", "The remaining notes are on the crystal's structure and ground state.", "The gap in r²SCAN is typically 20 to 30% too narrow, by our tests."], "structure": {"cell": {"a": 5.427, "c": 13.179}, "sites": [["Ca", "6a", 0, 0, 0.25], ["Ti", "6b", 0, 0, 0], ["O", "18e", 0.431, 0, 0.25]], "relaxed_in": "r²SCAN", "starting_structure": "a calculated one from the Open Quantum Materials Database"}, "values": {"refractive_index_at_long_wavelengths": 2.23, "electronic_permittivity": 4.95, "refractive_index_at_589_nm": 2.31, "refractive_index_at_589_nm_by_polarisation": {"across c": 2.32, "along c": 2.3}, "birefringence_at_long_wavelengths": 0.025, "birefringence_at_589_nm": 0.022, "abbe_number": 19, "onset_of_direct_absorption_at_1_per_μm_eV": 3.96, "onset_above_band_gap_eV": 0.07, "onset_of_direct_absorption_at_10_per_μm_eV": 4.2, "direct_absorption_at_589_nm_per_μm": 0, "efficiency_of_an_ideal_solar_cell_0.5_μm_thick_by_direct_absorption_percent": 0.1}, "measured": ["Measured on CaTiO3 (Pnma): electronic permittivity 6 (300 K).", "Measured on CaTiO3 (Pnma): electronic permittivity 6 (from n squared).", "Measured on CaTiO3 (perovskite, optically isometric): refractive index 2.38 (at 589 nm, stabilised by a few per cent calcium aluminate in solid solution).", "Measured on CaTiO3 (Pnma): refractive index 2.403 (single crystal, at 589 nm).", "Measured on CaTiO3 (Pnma): refractive index 2.35 (average index).", "Measured on CaTiO3 (perovskite, Pnma): refractive index 2.34 (mean index).", "Measured on CaTiO3 (perovskite, Pnma): refractive index 2.34 (natural mineral).", "Measured on CaTiO3 (perovskite, Pnma): refractive index 2.38 (at 589 nm, single value).", "Measured on CaTiO3 (perovskite, orthorhombic, Pnma): refractive index 2.3 (single crystal, at 589 nm, mean of the principal indices).", "Measured on CaTiO3 (perovskite, Pnma): refractive index 2.38 (at 589 nm, mean index).", "Measured on CaTiO3 (perovskite, Pnma): size of the birefringence 0.017 (at 589 nm).", "Measured on CaTiO3 (perovskite, orthorhombic, Pnma): size of the birefringence 0.002 (single crystal, at 589 nm)."], "ground_state": {"method": "r²SCAN", "program": "dft", "energy_above_hull_meV_per_atom": 14, "magnetic_order": "none"}, "notes_on_the_results": {"notes": ["Every transition is moved up by 1.11 eV, which makes the least direct gap 3.89 eV, as in HSE06. That is also its band gap.", "The transition across r²SCAN's least direct gap, at Γ, is weak: its Kane energy 2|p|²/m is 0.94 eV, as a mean over polarisations (0.51 across c and 1.8 along c). That is summed over the 3 transitions within about 0.03 eV of the lowest. The first transition at that point whose mean Kane energy is 1 eV or more lies 0.26 eV higher.", "Some polarisation reaches 1 per μm at 3.92 eV, and at 4.01 eV all of them do, a spread of 0.09 eV. By axis, it is first reached at 4.01 eV across c and 3.92 eV along c.", "Up to 11 eV, the mean ε₂, smoothed, has peaks of 9.4 at 5.9 eV, 4.0 at 7.2 eV and 6.1 at 9.6 eV.", "The remaining notes are on the crystal's structure and ground state.", "The crystal lies 14 meV per atom above another structure of this formula, a measured one (COD 1567488) in space group Pnma."]}, "run_times": {"this_property": ["HSE06 single point with band energies (10 atoms, 108 k-points, bands at 1 k-point): 15 s on 16 vCPUs (AMD EPYC).", "r²SCAN single point with independent-particle optics, 2 runs (10 atoms, 175 k-points): 9 s (1 k-point for the optics, 36 empty bands) and 6.8 min (47 empty bands) on 4 vCPUs (AMD EPYC).", "Together these used 32 vCPU-minutes."]}}